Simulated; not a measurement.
{"formula": "Y3BiO3", "space_group": "C2/m", "property": "point defect", "of": {"defect": "interstitial H"}, "method": {"name": "HSE06 supercell at one k-point, with the atoms held where r²SCAN left them after a search in PBEsol, and corrected for its size", "program": "VASP 6.6.1, with our DFT code for the band gap and the permittivities, and pydefect 0.10.1 for the correction", "known_error": "Hydrogen's levels were 0.09 eV from measured ones on average in eight semiconductors."}, "notes": ["Charges from +1 to −3 were calculated, in a supercell of 70 atoms whose images lie 11.7 Å apart. There, at one mean-value k-point, away from Γ, VASP relaxed 19 defect structures with PBEsol, and then, with r²SCAN, the best at each charge that the defect held. A relaxation stops, often at its first step in the second functional, once it is predicted to gain under 4 meV more in the first or 8 meV in the second, and that gain is counted. One that runs out of steps may have up to 50 meV left. The size correction (after Kumagai and Oba) uses a static permittivity of 21 to 29 by axis.", "VASP then ran HSE06 on four of the defect's structures and on the perfect cell, with the atoms held. Those are the states that were stable in r²SCAN or might become so, and the hybrid hasn't tested any other charge. The valence-band top is the perfect cell's highest level, moved by r²SCAN's step from its k-point to the true top, and the gap of 0.7 eV is HSE06's by our DFT code. These values leave out spin–orbit coupling, which hardly changes the ground state's gap.", "The study in r²SCAN has these doubts. A charge more negative than −1 would be unusual for this defect, and isn't counted. Its last electrons may be trapped on the host's atoms beside it. Whether a charge more negative than −1 is stable isn't known, since that turns on an energy that this method can't give. The hybrid ran only on its structures, so a level beside a charge of −3 isn't settled here either.", "Only its likeliest places were calculated, so a lower one may have been missed. Only the nearest neighbours are listed, so longer bonds may be left out."], "caution": "Some of these results are doubtful; see the notes after them.", "structure": {"cell": {"a": 13.114, "b": 3.897, "c": 11.737, "beta": 118.43}, "sites": [["Y", "4i", 0.1221, 0, 0.4403], ["Y", "4i", 0.1291, 0, 0.9038], ["Y", "4i", 0.3459, 0, 0.795], ["Bi", "4i", 0.3815, 0, 0.3197], ["O", "4i", 0.0623, 0, 0.1911], ["O", "4i", 0.3108, 0, 0.5922], ["O", "4i", 0.3374, 0, 0.9857]], "relaxed_in": "r²SCAN", "starting_structure": "a guess, made by putting other elements into another crystal's structure, and relaxing or resizing it with learned potentials"}, "values": {"host_band_gap_eV": 0.71, "stable_charges": [0, -1], "further_charges_may_be_stable": true, "transition_levels": [{"charges": "0/-1", "above_valence_band_eV": null, "below_conduction_band_eV": null}]}, "ground_state": {"method": "r²SCAN", "program": "our DFT code", "energy_above_hull_meV_per_atom": 36, "magnetic_order": "none"}, "notes_on_the_results": {"notes": ["As the Fermi level rises through the gap, the defect's charge seems to go from 0 to −1, then −3. (0/−1) isn't settled: at a charge of 0, not every starting structure settled in the search for a distortion that traps its hole. (−1/−3) isn't settled, and came out 0.69 eV above the valence-band top and 0.02 eV below the conduction-band bottom. It takes more than one electron at once, but there the charge −2 lies 0.01 eV higher, so near that a negative U isn't shown. It isn't known whether the defect can turn positive.", "Counting from the valence-band top, the study from r²SCAN's energies, in the same gap, has (0/−1) not settled; (−1/−3) at 0.63 eV. Not all of that study's levels are settled.", "At a charge of −1, it has 4 Y at 2.42 to 2.45 Å and 4 O at 2.48 to 2.54 Å. At a charge of −3, it has 4 Y at 2.27 to 2.50 Å and 4 O at 2.44 to 2.69 Å.", "In HSE06 some of the charge is in a band at a charge of 0, so that state is left out.", "That near the conduction-band bottom, and at so high a charge, (−1/−3) may not lie in the gap at all, given the error of the correction for the cell's size.", "These further numbers aren't settled. A state at a charge of 0 isn't counted, since some of the charge is in a band. If it is counted, then by HSE06's own states, at 0, −1, −2 and −3, (0/−1) lies 0.08 eV above the valence-band top. The energy of so spread a hole depends on the cell. At its one k-point, the perfect crystal's highest filled level lies 0.13 eV below the valence-band top, and the hole gains up to 0.10 eV by exchange with itself.", "The remaining notes are on the crystal's structure and ground state.", "In r²SCAN, a gap as narrow as this crystal's is often half the real one, or less."]}, "run_times": {"this_property": ["Our DFT code, r²SCAN single point (14 atoms, 36 k-points): 9 s on 4 vCPUs (AMD EPYC).", "Our DFT code, HSE06 single point with band energies, 2 runs (14 atoms, 81 k-points): 3.1 min (bands at 3 k-points) and 4.1 min (bands at 1 k-point) on 16 vCPUs (AMD EPYC).", "Our DFT code, r²SCAN single point with band energies (14 atoms, 100 k-points, bands at 4 k-points): 19 s on 4 vCPUs (AMD EPYC).", "Our DFT code, r²SCAN DFPT Γ-point phonons, permittivity and Born charges with their ground state (14 atoms, 108 k-points, 192-point k-mesh for the density and further k-points of its own for the field's response): 4.4 min on 16 vCPUs (AMD EPYC).", "pydefect, finite-size charge corrections, 24 runs: 2 to 3 s each on 4 vCPUs, summing to 56 s.", "Its runs, timed or not, include those on the perfect crystal, and the semilocal search for the defect's structures."]}}